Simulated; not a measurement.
{"formula": "TiV4Fe5", "space_group": "P4/mmm", "property": "electric field gradients and quadrupole couplings", "method": {"name": "r²SCAN", "program": "dft", "known_error": "In our tests on 74 crystals, none a known magnet or with a U, 83 quadrupole couplings lay typically 10% from the measured ones, but small ones can be far off, and in four salts with nearly degenerate d orbitals Fe's Mössbauer splittings were mostly 1.6 to 3 times too large."}, "notes": ["The gradients are for atoms at rest. Vzz is the tensor's principal value of largest size. A coupling is the size of eQVzz/h, for the isotope's tabulated quadrupole moment Q (Stone, IAEA, INDC(NDS)-0833, 2021). A site's number counts its element's sites in the structure's order.", "The gradients are those of the magnetic state, whose order, uneven filling of the orbitals or slight distortion can give a site a gradient or an asymmetry that the structure's symmetry forbids. Where it makes a site's atoms differ, the largest is given. An NQR line leaves out the hyperfine field of that order, which would split it.", "The remaining notes are on the crystal's structure and ground state.", "r²SCAN puts the magnetic metals Cr, Fe and Co too low in energy beside many of their compounds, so one that has been made can seem unstable, most of all where that element is among its competing phases.", "r²SCAN can give a metal moments that are too large, or that the real one lacks, and can choose the wrong order."], "caution": "Some of these results are doubtful; see the notes after them.", "values": {"sites": {"Ti": {"Vzz_1e21_V_per_m2": -0.14, "asymmetry": 0.0, "isotope": "49Ti", "quadrupole_coupling_size_MHz": 0.806, "highest_NQR_line_MHz": 0.173}, "V1": {"Vzz_1e21_V_per_m2": -0.17, "asymmetry": 0.0, "Vzz_axis": "along c", "isotope": "51V", "quadrupole_coupling_size_MHz": 0.211, "highest_NQR_line_MHz": 0.045}, "V2": {"Vzz_1e21_V_per_m2": 0.02}, "Fe1": {"Vzz_1e21_V_per_m2": null}, "Fe2": {"Vzz_1e21_V_per_m2": 0.01}, "Fe3": {"Vzz_1e21_V_per_m2": -0.2, "asymmetry": 0.0}}}, "structure": {"cell": {"a": 2.947, "c": 14.772}, "sites": [["Ti", "1a", 0, 0, 0], ["V", "2g", 0, 0, 0.2022], ["V", "2g", 0, 0, 0.401], ["Fe", "1d", 0.5, 0.5, 0.5], ["Fe", "2h", 0.5, 0.5, 0.107], ["Fe", "2h", 0.5, 0.5, 0.3027]], "relaxed_in": "r²SCAN", "starting_structure": "a calculated one from the Alexandria database"}, "ground_state": {"method": "r²SCAN", "program": "dft", "energy_above_hull_meV_per_atom": 45, "magnetic_order": "ferrimagnetic"}, "notes_on_the_results": {"notes": ["In 10²¹ V/m², Vzz comes out as −0.07 (asymmetry 0.00) at Fe1. That isn't given as a value, since it changes much with the k-points.", "At V1, a coarser mesh of k-points changes the gradient by 20%.", "At V2, a coarser mesh of k-points changes the gradient by 118%.", "By Löwdin's projections, V1's d orbitals hold 3.95 electrons, and dxy + dx²−y² − (dxz + dyz)/2 − dz² is 0.00, with z along the axis of Vzz; V2's d orbitals hold 3.96 electrons, and dxy + dx²−y² − (dxz + dyz)/2 − dz² is 0.00, with z along the axis of Vzz. These counts move charge from anions to cations, so they compare only between sites with like neighbours, and to about 0.03 electron. A positive imbalance makes Vzz more positive, but uneven p orbitals, which aren't counted, often outweigh it.", "At Ti, Fe2 and Fe3, a coarser mesh of k-points may change the gradient by up to a quarter, or by 0.04 × 10²¹ V/m² where it is small.", "At V2 the asymmetry comes out as 0.00, with Vzz along c, and 51V's coupling and highest NQR line as 0.024 and 0.005 MHz. Only Vzz is given as a value, and it shows only that the gradient is near zero, since in a metal so small a one may be mostly the k-mesh's noise.", "At Fe2 the asymmetry comes out as 0.00. Only Vzz is given as a value, and it shows only that the gradient is near zero, since in a metal so small a one may be mostly the k-mesh's noise."]}, "run_times": {"this_property": ["r²SCAN single point with electric field gradients, 2 runs (10 atoms, spin-polarised): 59 s (1,350 k-points) and 96 s (3,136 k-points) on 16 vCPUs.", "r²SCAN single point (10 atoms, 676 k-points, spin-polarised): 2.2 min on 4 vCPUs (AMD EPYC).", "Together these used 50 vCPU-minutes."]}}